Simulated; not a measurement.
{"material": "amorphous Si₅₅Zr₁₈Mg₁₆P₁₁ oxide", "family": "silicate glasses and oxynitrides", "design": {"base": "Si", "second": "Mg", "second_percent": 16, "third": "Zr", "third_percent": 18, "fourth": "P", "fourth_percent": 11, "nitrogen": 0}, "nominal_atomic_percent": {"Mg": 5.53, "O": 65.46, "P": 3.8, "Si": 19.0, "Zr": 6.22}, "method": "One cell of this glass, which learned potentials quenched from the melt and DFT then relaxed. One cell's values scatter about the glass's. Springs kept the hot anions from pairing. So fast a quench leaves more disorder than a real glass has, and the composition may really crystallise or unmix. VASP then calculated the cells in r²SCAN+rVV10 at one k-point, without spin. A cell counts as relaxed if no force is over 0.15 eV/Å. A learned potential proposes how the ions follow a strain or a field, and directions in which it slides are pinned. That can leave one cell's modulus a fifth too high. The moduli are Voigt's averages, an upper bound. Neighbours are counted within 1.32 times the cation's usual distance to its three nearest anions, and their means are over the cations. The mean bond length averages each kind of bond's median. The formation energy is from the elements' crystals and molecules, whose runs had their own cutoff and k-meshes, with no correction. The electrons' responses are plain r²SCAN's. The spectrum is of independent electrons on a finer mesh, with the empty bands raised by HSE06's shift. Tauc's line is fitted where α is 30,000 to 200,000 per cm, and no gap is given where it ends well below the cells' lowest transitions. The index is at 633 nm, from ε∞ in a finite field, with that spectrum's dispersion.", "check_against_measurements": {"summary": "Against measurements on dense films and bulk glasses of oxides and oxynitrides, this method's mean error, and its root-mean-square error in a change, were: density 1% low and 5% (45 cases); Young's modulus 18% low and 21% (29 cases); index 1% high and 3% (34 cases); dielectric constant κ 3% low and 37% (76 cases); Tauc gap 13% low and 23% (31 cases, and 1 with no value). Over amorphous materials of all sorts, they were 1% high and 2% for 50 bond lengths, and 1% high and 13% for 53 coordination numbers. No formation energy or thermal conductivity was compared.", "properties": {"density": {"bar": "met", "least_change_taken_as_resolved": "12%"}, "Young's modulus": {"bar": "missed, with an error in a change of 21% (23% among films), against a bar of 11% and 64% for predicting no change", "least_change_taken_as_resolved": "26%"}, "refractive index": {"bar": "missed, with an error in a change of 4.1% among films, against a bar of 3.5% and 19% for predicting no change", "least_change_taken_as_resolved": "7%"}, "dielectric constant κ": {"bar": "missed, with an error in a change of 37% (45% among films), against a bar of 15% and 90% for predicting no change", "least_change_taken_as_resolved": "57%"}, "Tauc gap": {"bar": "missed, with an error in a change of 23%, against a bar of 9% and 39% for predicting no change", "least_change_taken_as_resolved": "26%"}, "mean bond length": {"bar": "missed, with an error in a change of 2.7% among films, against a bar of 2% and 22% for predicting no change", "least_change_taken_as_resolved": "4%"}, "mean coordination number": {"bar": "missed, with an error in a change of 13% (15% among films), against a bar of 10% and 69% for predicting no change", "least_change_taken_as_resolved": "17%"}}}, "atoms_in_the_cell": {"Mg": 6, "O": 66, "P": 4, "Si": 19, "Zr": 6}, "density_g_per_cm3": 2.889, "youngs_modulus_gpa": 84.126, "mean_coordination": 4.514, "mean_bond_length_angstrom": 1.797, "formation_energy_ev_per_atom": -2.998, "static_dielectric_constant": 6.248, "refractive_index": 1.618, "tauc_gap_ev": 6.056, "bulk_modulus_gpa": 51.432, "shear_modulus_gpa": 34.27, "electronic_dielectric_constant": 2.574, "hse06_gap_between_levels_at_gamma_ev": 5.966, "failures": [], "structure_from_the_learned_potential": {"cubic_cell_side_angstrom": 11.155, "positions_angstrom": {"Mg": [[3.065, 10.163, 0.808], [6.16, 2.88, 10.374], [7.855, 3.388, 7.53], [7.08, 9.242, 8.853], [6.275, 5.547, 1.462], [2.103, 7.551, 10.905]], "O": [[1.654, 9.591, 10.614], [5.12, 10.199, 1.132], [2.593, 7.568, 8.902], [1.369, 10.282, 6.231], [4.712, 1.82, 8.615], [3.13, 10.105, 8.208], [2.109, 5.357, 6.74], [10.716, 2.904, 4.387], [4.389, 5.276, 1.753], [6.948, 8.246, 6.445], [8.285, 11.098, 1.479], [2.472, 4.042, 4.464], [4.122, 8.113, 6.792], [6.167, 1.364, 0.32], [1.155, 10.392, 1.711], [4.15, 5.944, 5.277], [2.379, 3.442, 1.435], [2.397, 7.972, 4.799], [5.046, 8.634, 9.275], [6.244, 7.547, 1.845], [6.516, 5.915, 3.623], [0.344, 5.139, 2.451], [4.089, 3.344, 10.988], [5.814, 1.46, 6.519], [9.457, 4.589, 10.518], [8.567, 4.424, 4.294], [9.142, 2.674, 1.1], [5.723, 0.889, 2.992], [1.093, 0.67, 8.404], [10.131, 10.057, 11.153], [9.468, 4.21, 7.898], [5.893, 6.303, 10.627], [0.098, 10.464, 3.928], [7.159, 1.916, 8.64], [10.565, 0.918, 2.112], [3.701, 0.992, 1.244], [7.042, 4.038, 0.536], [2.568, 5.569, 10.863], [4.994, 8.101, 4.23], [7.449, 9.311, 10.814], [6.979, 5.379, 6.163], [0.008, 8.086, 7.046], [2.378, 3.029, 8.516], [4.028, 3.599, 6.57], [1.565, 1.31, 3.127], [4.471, 5.632, 8.646], [9.019, 8.884, 8.36], [6.153, 10.808, 8.229], [7.593, 8.308, 3.979], [11.063, 2.813, 9.495], [7.266, 10.676, 5.174], [8.792, 5.455, 1.699], [1.942, 1.612, 10.674], [9.029, 6.835, 6.919], [3.6, 8.25, 0.675], [8.463, 1.807, 3.436], [6.784, 6.737, 8.411], [0.412, 7.879, 0.864], [6.543, 4.363, 9.026], [9.318, 9.115, 5.86], [9.036, 8.416, 1.629], [2.984, 1.141, 6.745], [0.409, 5.356, 9.119], [6.151, 3.412, 4.474], [8.323, 2.353, 5.829], [10.733, 7.562, 3.915]], "P": [[6.04, 1.113, 7.998], [5.869, 5.704, 9.217], [9.675, 8.254, 7.176], [0.58, 0.215, 2.831]], "Si": [[8.627, 4.195, 0.687], [3.871, 7.551, 5.286], [9.15, 2.926, 4.568], [3.042, 2.242, 0.493], [10.344, 4.28, 9.194], [8.665, 9.658, 0.692], [3.576, 2.402, 7.528], [7.401, 6.742, 6.913], [8.995, 1.315, 1.937], [2.111, 11.053, 7.375], [5.387, 0.614, 1.436], [3.182, 4.728, 5.719], [6.28, 7.534, 3.436], [1.247, 2.014, 9.256], [3.734, 8.606, 8.298], [7.735, 9.192, 5.314], [3.412, 4.663, 0.727], [6.999, 4.74, 4.617], [0.408, 9.467, 0.424]], "Zr": [[5.446, 8.411, 0.193], [2.302, 5.566, 8.68], [1.08, 3.549, 3.226], [0.624, 8.777, 5.109], [10.276, 6.83, 2.178], [6.648, 1.404, 4.66]]}}, "structure_relaxed_by_dft": {"cubic_cell_side_angstrom": 11.143, "positions_angstrom": {"Mg": [[3.057, 10.15, 0.788], [6.149, 2.869, 10.354], [7.828, 3.384, 7.542], [7.082, 9.228, 8.844], [6.3, 5.547, 1.451], [2.087, 7.539, 10.889]], "O": [[1.645, 9.574, 10.586], [5.111, 10.178, 1.119], [2.594, 7.563, 8.886], [1.362, 10.265, 6.229], [4.701, 1.805, 8.614], [3.139, 10.108, 8.201], [2.104, 5.354, 6.722], [10.712, 2.88, 4.395], [4.413, 5.272, 1.752], [6.949, 8.239, 6.438], [8.268, 11.079, 1.494], [2.484, 4.038, 4.448], [4.121, 8.118, 6.772], [6.164, 1.36, 0.323], [1.149, 10.384, 1.693], [4.158, 5.947, 5.269], [2.391, 3.45, 1.443], [2.404, 7.972, 4.76], [5.05, 8.612, 9.254], [6.249, 7.545, 1.833], [6.52, 5.915, 3.618], [0.322, 5.109, 2.432], [4.088, 3.344, 10.969], [5.802, 1.451, 6.525], [9.473, 4.604, 10.541], [8.562, 4.41, 4.29], [9.133, 2.678, 1.121], [5.704, 0.867, 2.991], [1.094, 0.68, 8.396], [10.106, 10.045, 11.138], [9.417, 4.252, 7.912], [5.88, 6.281, 10.611], [0.107, 10.445, 3.91], [7.144, 1.905, 8.645], [10.551, 0.919, 2.12], [3.695, 0.986, 1.227], [7.032, 4.024, 0.517], [2.575, 5.562, 10.846], [5.012, 8.106, 4.224], [7.434, 9.288, 10.804], [6.971, 5.371, 6.152], [0.016, 8.069, 7.049], [2.381, 3.04, 8.516], [4.035, 3.602, 6.568], [1.574, 1.299, 3.104], [4.464, 5.638, 8.621], [9.017, 8.86, 8.366], [6.145, 10.789, 8.234], [7.611, 8.297, 3.974], [11.039, 2.828, 9.464], [7.27, 10.672, 5.169], [8.74, 5.457, 1.715], [1.916, 1.635, 10.676], [9.026, 6.832, 6.904], [3.587, 8.235, 0.673], [8.451, 1.798, 3.45], [6.784, 6.72, 8.405], [0.406, 7.867, 0.864], [6.519, 4.346, 9.005], [9.318, 9.113, 5.871], [9.024, 8.412, 1.644], [2.977, 1.149, 6.728], [0.408, 5.372, 9.121], [6.136, 3.408, 4.458], [8.3, 2.356, 5.844], [10.71, 7.537, 3.926]], "P": [[6.03, 1.101, 7.999], [5.858, 5.693, 9.198], [9.674, 8.243, 7.179], [0.583, 0.211, 2.816]], "Si": [[8.613, 4.192, 0.696], [3.876, 7.557, 5.267], [9.143, 2.913, 4.585], [3.038, 2.248, 0.493], [10.322, 4.301, 9.191], [8.647, 9.647, 0.696], [3.575, 2.402, 7.524], [7.4, 6.73, 6.906], [8.979, 1.313, 1.947], [2.109, 11.046, 7.368], [5.376, 0.603, 1.431], [3.191, 4.728, 5.708], [6.293, 7.532, 3.425], [1.238, 2.028, 9.246], [3.732, 8.602, 8.28], [7.741, 9.186, 5.309], [3.424, 4.667, 0.729], [6.993, 4.733, 4.609], [0.399, 9.454, 0.412]], "Zr": [[5.431, 8.386, 0.179], [2.299, 5.561, 8.662], [1.079, 3.53, 3.223], [0.625, 8.763, 5.103], [10.253, 6.817, 2.18], [6.627, 1.403, 4.659]]}}, "run_times": ["melt and quench on the learned potential PET-MAD-S 1.6 (with VASP's single points, to correct its pressure), 6 runs (99 to 102 atoms): 4,277 to 4,791 s each on 4 vCPUs (Intel Xeon).", "r²SCAN+rVV10 relaxation in VASP, 6 runs (99 to 102 atoms): 257 to 534 s each on 16 vCPUs (AMD EPYC, Intel Xeon).", "r²SCAN response to a field in VASP, 4 runs (99 to 102 atoms): 697 to 1,952 s each on 16 vCPUs (AMD EPYC, Intel Xeon).", "r²SCAN+rVV10 force constants in VASP, 4 runs (99 to 102 atoms): 611 to 860 s each on 16 vCPUs (AMD EPYC, Intel Xeon).", "r²SCAN+rVV10 elastic constants in VASP, 6 runs (99 to 102 atoms): 590 to 1,464 s each on 16 vCPUs (AMD EPYC, Intel Xeon).", "HSE06 levels in VASP, 4 runs (99 to 102 atoms): 129 to 218 s each on 16 vCPUs (AMD EPYC, Intel Xeon).", "r²SCAN optical spectrum in VASP, 4 runs (99 to 102 atoms): 716 to 835 s each on 16 vCPUs (AMD EPYC).", "r²SCAN response to a field in VASP (again, by damped steps, as the Born charges had missed their sum rule), 2 runs (99 to 101 atoms): 1,461 to 3,185 s each on 16 vCPUs (AMD EPYC, Intel Xeon)."]}